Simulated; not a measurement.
{"formula": "K3B3O4(OH)4·2H2O", "space_group": "Cmc2_1", "property": "spontaneous polarisation and its reversal", "method": {"name": "r²SCAN, by the Berry phase along a path from a relaxed non-polar structure, at 0 K", "program": "The DFT code, with our own scripts for that structure, the path, the branch and the barrier", "known_error": "The error of these figures isn't known, since our tests against measurement counted no such run."}, "notes": ["Of two far references that were found, DFT was given only the one that a learned potential, PET-OMat, chose after relaxing each itself. No value here is the potential's.", "References were sought only in the crystal's primitive cell. An antipolar order that needs a larger cell wasn't tried, and could lie far lower, even below the crystal.", "The search can miss a real ferroelectric, as in our tests it did NaNO₂, which reverses by turning its groups.", "The remaining notes are on the crystal's structure and ground state.", "The gap in r²SCAN is typically 20 to 30% too narrow, by our tests."], "caution": "Some of these results are doubtful; see the notes after them.", "values": {"spontaneous_polarisation_μC_per_cm2": null, "switching_barrier_upper_bound_meV_per_atom": null, "polar_well_depth_upper_bound_meV_per_atom": null, "ideal_switching_field_upper_bound_MV_per_cm": null}, "structure": {"cell": {"a": 13.612, "b": 7.797, "c": 8.989}, "sites": [["K", "4a", 0, 0.0623, 0], ["K", "8b", 0.2116, 0.4519, 0.0077], ["H", "8b", 0.0776, 0.272, 0.5356], ["H", "8b", 0.1007, 0.2225, 0.7596], ["H", "8b", 0.1601, 0.0484, 0.77], ["H", "8b", 0.2321, 0.2184, 0.2403], ["B", "4a", 0, 0.4779, 0.7421], ["B", "8b", 0.092, 0.2522, 0.3052], ["O", "4a", 0, 0.1685, 0.2745], ["O", "4a", 0, 0.3115, 0.697], ["O", "8b", 0.0882, 0.438, 0.2657], ["O", "8b", 0.1249, 0.2319, 0.4616], ["O", "8b", 0.1592, 0.1672, 0.8077], ["O", "8b", 0.169, 0.1677, 0.2122]], "relaxed_in": "r²SCAN", "starting_structure": "a measured one from the Crystallography Open Database"}, "ground_state": {"method": "r²SCAN", "program": "dft", "energy_above_hull_meV_per_atom": 0, "magnetic_order": "none"}, "notes_on_the_results": {"notes": ["This run failed a check, so its figures are only in these notes, as calculated, and aren't given as values. The route that was found is so long and so high that it says little of the crystal's own polarisation.", "The polarisation came out as 58.8 μC/cm², along +c. The polarisation is the change from the reference, a non-polar structure halfway to the reversed crystal, on the one branch that the Berry phase follows over 11 points of a path from there to the crystal, which are interpolated and not relaxed. It is the charge that this route carries, and one that moves other atoms, or turns whole molecules, can give another size or the opposite sign.", "Relaxed with its symmetry held, the reference has space group Cmcm, and came out 108 meV per atom above the crystal.", "With its own axes and origin, it has a = 12.906 Å, b = 9.395 Å and c = 8.816 Å, with K at 4a (0, 0, 0), K at 8e (0.271, 0, 0), H at 8g (0.14, 0.1757, 0.25), H at 8g (0.244, 0.7839, 0.25), H at 16h (0.0888, 0.2679, 0.1186), B at 4c (0, 0.5356, 0.25), B at 8g (0.0936, 0.7634, 0.25), O at 4c (0, 0.398, 0.25), O at 4c (0, 0.8362, 0.25), O at 8g (0.0935, 0.6176, 0.25), O at 8g (0.1812, 0.8425, 0.25) and O at 16h (0.1392, 0.1915, 0.1127).", "From the reference to the crystal, the crystal's sites move along the polarisation by K1 +0.48, K2 +0.55, H1 −0.27, H2 −0.61, H3 +0.66, H4 +0.39, B1 +0.41, B2 +0.98, O1 +0.70, O2 0.00, O3 +0.62, O4 −0.88, O5 −0.24 and O6 +0.14 Å, measured from the mean of the O atoms. The largest shift in any direction is 1.22 Å, of H.", "Barrier to reversal: at most 353 meV per atom, at 39% of the way from the crystal to the reference. The points between the two are interpolated and not relaxed, so the hump may be far smaller or absent on a better path, and another route could be easier. Without the hump, the barrier would be the reference's own height.", "Ideal switching field: at most 396 MV/cm, from the path's steepest slope of the energy against the polarisation, with the whole crystal turning over at once. Real crystals switch at far lower fields, by moving the walls between domains, if they don't break down first.", "The path has a gap at every point that was calculated, and the reference's is 4.26 eV.", "The search found only far references, which take a large shear, or a shift of over 1.2 Å for some atom or 0.56 Å as a root mean square. A real crystal may well not switch by so long a route.", "A path with a barrier of over 300 meV per atom doesn't show that a field could reverse the crystal."]}, "run_times": {"this_property": ["The learned potential PET-OMat, screening of polarisation-switching paths (48 atoms, 2 paths): 41 s on 4 vCPUs (AMD EPYC).", "r²SCAN relaxation, 2 runs (48 atoms, 3×3×3 k-mesh): 12 s (2 steps) and 24 s (14 steps) on 16 vCPUs (Intel Xeon).", "r²SCAN single point (48 atoms, 72 k-points): 14 s on 16 vCPUs (Intel Xeon).", "r²SCAN single point with band energies, 2 runs (48 atoms, 3×3×3 k-mesh): 4 s (bands at 4 k-points) and 7 s (bands at 32 k-points) on 16 vCPUs (AMD EPYC).", "r²SCAN single point with Berry-phase polarisation, 11 runs (48 atoms, 48 k-points): 7 to 44 s each on 16 vCPUs, summing to 2.6 min.", "Together these used 60 vCPU-minutes."]}}